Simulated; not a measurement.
{"property": "core-level binding energies and their shifts (XPS)", "surface": "hydroxylated monoclinic ZrO₂(-111), with 4.5 bridging OH per nm²", "species": "What this step leaves on the surface.", "step": "Co-reactant's ligand exchange, on hydroxylated monoclinic ZrO₂(-111), with 4.5 bridging OH per nm²: first HfCl₄ binds at O–H and loses Cl as HCl; and in this step H₂O replaces the grafted group's Cl with OH, releasing HCl", "equation": "O–HfCl₃* + H₂O → O–HfCl₂(OH)* + HCl", "notation": "A star marks what is bound to the surface. The atoms before a grafted atom count the surface's hydrogens that its ligands have taken, and it may be bonded to more.", "molecules": ["HfCl₄, hafnium tetrachloride", "H₂O, water", "HCl, hydrogen chloride"], "structure_from": "r²SCAN+rVV10 in our DFT code relaxed it, after a search with a learned potential. In that functional the step's energy is +0.07 eV, where a negative one is downhill. That doesn't show that the step occurs, and the product may have lower forms.", "series": ["Core levels after a step on several surfaces: first HfCl₄ binds at X–H and loses Cl as HCl; and in this step H₂O replaces the grafted group's Cl with OH, releasing HCl, changing the surface", "Core levels after a step on hydroxylated monoclinic ZrO₂(-111), with 4.5 bridging OH per nm²: first MCl₄ binds at O–H and loses Cl as HCl; and in this step H₂O replaces the grafted group's Cl with OH, releasing HCl, changing the central atom M", "Core levels after a step on hydroxylated monoclinic ZrO₂(-111), with 4.5 bridging OH per nm²: first HfL₄ binds at O–H and loses L as HL; and in this step H₂O replaces the grafted group's L with OH, releasing HL, changing the ligand L"], "slab": "The slab was cut from the bulk crystal, with 3 trilayers, of which the lowest is held. Water was split on it, at places that were sought with the learned potential PET-MAD and ranked in r²SCAN+rVV10. Its back has the same ending, which is held too. Here its cell has 79 O, 36 Zr, 12 H, Hf and 2 Cl in all, on 1.33 nm², which makes 0.75 of the added species per nm². Every OH bridges two Zr, whereas half of those on the like face of HfO₂ are terminal, so the two differ in their sites as well as their cation.", "definition": "A binding energy is the energy that takes one electron out of that atom's core shell, with the other electrons relaxed and the nuclei held, as in the main line of an X-ray photoelectron spectrum (XPS). It counts from the clean face's vacuum level, with the substrate's own lines held where they are on the clean face, as spectra are aligned in practice. A measured spectrum counts from the sample's Fermi level, and so lies several eV lower, so it's the distances between the lines here, the substrate's included, that compare with one. A shift is this line less the other, so that a positive one is a higher binding energy. Its initial-state part is the change in the depth of the shell's Kohn–Sham level without a hole, and its final-state part is the rest, which is negative where the hole is better screened. Satellites, multiplets and vibrations are left out.", "method": "Plane-wave PAW DFT in VASP 6.6.1, in r²SCAN, HSE06 and PBEsol, all on that one structure, with a cutoff of 450 eV, real-space projectors, Gaussian smearing of 0.05 eV, the Γ point, and the Coulomb kernel cut off across the vacuum. The PAW files are O, Zr_sv, H, Hf_sv_GW and Cl_GW. Each energy is the difference of two self-consistent total energies, with and without the hole (ΔSCF). The hole is spherical and has no spin, and the rest of the core is frozen. The runs have no spin. The electron leaves the slab. Our own classical correction turns the thin slab, with a hole in every cell, into a thick solid with one hole. It treats the hole as a charge in a layered dielectric (after Komsa and Pasquarello, Phys. Rev. Lett. 110, 095505, 2013), whose permittivity is the slab's own answer to a field in r²SCAN. With a hole the bands' fillings are held, with few or no empty bands, so VASP's warnings of too few bands and of their order are expected. The energy is minimised until a step gains under 3 meV, or for at most 16 steps (twice, if those still gain over 30), in PBEsol from the ground state's orbitals, and then in each other functional from the last one's. That aims at the state which grows out of the ground state, though where the hole pulls an empty level down, electrons can drift into it. Charges are Bader's, from critic2, and count the hole's own. They're only a rough guide to a shift, since a hole makes its atom's basin swell, and the border between two atoms of one element moves easily. So a species' gain of Bader electrons overstates what the hole draws from the slab, most of all where its atom is bonded to the surface. A bond here is a distance within about 0.4 Å of the sum of two covalent radii.", "scale": "The calculation gives only differences, so each functional is made to match one measured line of each element, which no shift depends on: Hf 4f7/2 at 14.2 eV from the Fermi level in hafnium (as given by the X-Ray Data Booklet), with HSE06 made to match r²SCAN on HfCl4 gas instead; Cl 2p3/2 at 207.39 eV in HCl gas (as given by Beach, 1985); O 1s at 539.9 eV in H2O gas (as given by Ozaki et al., 2016); Zr 3d5/2 at 178.8 eV from the Fermi level in zirconium (as given by the X-Ray Data Booklet), with HSE06 made to match r²SCAN on ZrCl4 gas instead. ", "known_errors": "Our lab check was on OH, water and small molecules on oxides, half of them on TiO₂. r²SCAN missed 14 measured shifts between two lines of one element in one sample by 0.30 eV on average, or 11% of their mean size (HSE06 by 0.31 eV and PBEsol by 0.29 eV), and by 1.1 at most, and had the right sign in 14 of the 14 of 0.2 eV or more. It missed 4 distances between lines of unlike elements by 0.34 eV on average, or 0.16% (HSE06 by 0.26 eV and PBEsol by 0.53 eV), and by 0.5 at most. That met our own marks. It had no case like this one, with such a species on this sort of substrate, so these values' errors may be larger. A transition metal's own line in a compound is less sure: r²SCAN missed 6 measured shifts of Ti, Cr, Fe and Co between gases by 0.45 eV on average, or 18% (HSE06 by 0.30 eV). The scale of Hf and Zr is set in a metallic crystal, and carries over to other materials less well. On such scales r²SCAN's binding energies of gases were off from measurements by -0.1 to +0.1 eV for Sn, -1.2 to -0.3 eV for Ti, -1.1 to -0.3 eV for Cr, +0.3 to +0.4 eV for Fe and +0.2 to +0.9 eV for Co (at most 0.3%), and no other element was tested. A distance between such a line and another element's has that error too, and shifts between like compounds should be surer. On the molecules by which we chose the PAW files, r²SCAN's shifts differed on average from those of all-electron PySCF, whose whole core relaxes, by 0.04 eV for Hf (2%; 3 molecules; 0.25 eV in the final-state part alone), 0.09 eV for Cl (3%; 7 molecules; 0.03 eV in the final-state part alone), 0.03 eV for O (2%; 8 molecules; 0.05 eV in the final-state part alone) and 0.05 eV for Zr (2%; 4 molecules; 0.05 eV in the final-state part alone). In tests on a few insulators and semiconductors, a line moved by 0.03 eV on average and 0.16 at most with the holes twice as far apart, at the same coverage (21 holes, in PBEsol); by 0.03 eV on average and 0.10 at most with a thicker slab (9 holes, in PBEsol); by 0.01 eV on average and 0.08 at most with a finer k-mesh (15 holes, in PBEsol); by 0.03 eV on average and 0.13 at most with a cutoff of 600 eV and exact projectors (9 holes, in r²SCAN). Between our thin slabs of one compound, the distance of the substrate's own lines from each other varies by up to about 0.4 eV (0.7 in SrTiO₃). No shift of a surface species from a free molecule was checked against measurements, and such a one also has the error of the face's vacuum level. The lines are for this coverage, and include the field of the species in the other cells. In three PBEsol tests outside metals, a quarter of the coverage moved a line by 0.14 to 0.37 eV, or 14 to 27% of the species' change to the vacuum level. A line also depends on its structure: bonds 0.02 Å shorter moved one molecule's Hf 4f by 0.22 eV.", "not_calculated": "The lines of 2 further sorts of atom in or beside the species.", "substrate": {"about": "Its own lines are of a hole on one atom near the clean slab's middle, which is only 5 Å under its outermost atoms, moved by their initial-state shifts to the mean of that element's atoms there.", "binding_energy_eV": {"Zr 3d5/2": {"r²SCAN": 186.1, "HSE06": 186.12, "PBEsol": 185.78}, "O 1s": {"r²SCAN": 534.66, "HSE06": 534.63, "PBEsol": 534.83}}, "standard_deviation_of_those_atoms'_levels_in_r²SCAN_eV": {"Zr": 0.05, "O": 0.22}, "electronic_permittivity_in_the_slab's_middle_in_r²SCAN": 4.9, "change_of_the_vacuum_level_from_the_clean_face's_in_r²SCAN_eV": 0.93}, "lines": [{"line": "Hf 4f7/2", "atom": "Hf1", "which_is": "Hf in Cl2HHfO, bonded to O and 2 Cl, and to 3 O of the surface", "atoms_like_it_with_itself": 1, "bond_lengths_ang": {"O": [2.17], "Cl": [2.38, 2.51], "surface O": [1.91, 2.15, 2.24]}, "height_over_the_clean_face's_outermost_heavy_atom_ang": 0.9, "binding_energy_eV": {"r²SCAN": 21.02, "HSE06": 21.01, "PBEsol": 20.67}, "shifts": [{"from": "free HfCl4's Hf bonded to 4 Cl", "eV": {"r²SCAN": -3.25, "HSE06": -3.26, "PBEsol": -3.22}, "initial-state_part_in_r²SCAN_eV": -2.1, "final-state_part_in_r²SCAN_eV": -1.15}], "in_r²SCAN": {"bader_charge_without_and_with_the_hole_e": [2.52, 2.61], "species'_gain_of_bader_electrons_with_the_hole": 0.51, "correction_for_the_hole's_images_already_included_eV": 2.55}}, {"line": "Cl 2p3/2", "atom": "Cl2", "which_is": "Cl in Cl2HHfO, bonded to Hf, and to Zr of the surface", "atoms_like_it_with_itself": 1, "bond_lengths_ang": {"Hf": [2.51], "surface Zr": [2.86]}, "height_over_the_clean_face's_outermost_heavy_atom_ang": 1.2, "binding_energy_eV": {"r²SCAN": 203.54, "HSE06": 203.55, "PBEsol": 203.57}, "shifts": [{"from": "free HfCl4's Cl bonded to Hf", "eV": {"r²SCAN": -2.59, "HSE06": -2.6, "PBEsol": -2.57}, "initial-state_part_in_r²SCAN_eV": -1.39, "final-state_part_in_r²SCAN_eV": -1.2}], "in_r²SCAN": {"bader_charge_without_and_with_the_hole_e": [-0.7, 0.04], "species'_gain_of_bader_electrons_with_the_hole": 0.22, "correction_for_the_hole's_images_already_included_eV": 2.58}}, {"line": "O 1s", "atom": "O3", "which_is": "O in Cl2HHfO, bonded to H and Hf, and to Zr of the surface", "atoms_like_it_with_itself": 1, "bond_lengths_ang": {"H": [0.97], "Hf": [2.17], "surface Zr": [2.18]}, "height_over_the_clean_face's_outermost_heavy_atom_ang": 0.9, "binding_energy_eV": {"r²SCAN": 535.95, "HSE06": 535.95, "PBEsol": 536.0}, "shifts": [{"from": "the substrate's own line", "eV": {"r²SCAN": 1.29, "HSE06": 1.32, "PBEsol": 1.17}, "initial-state_part_in_r²SCAN_eV": 0.22, "final-state_part_in_r²SCAN_eV": 1.07}, {"from": "free H2O's O bonded to 2 H", "eV": {"r²SCAN": -3.95, "HSE06": -3.95, "PBEsol": -3.9}, "initial-state_part_in_r²SCAN_eV": -0.56, "final-state_part_in_r²SCAN_eV": -3.39}], "in_r²SCAN": {"bader_charge_without_and_with_the_hole_e": [-1.31, -0.84], "species'_gain_of_bader_electrons_with_the_hole": 0.28, "correction_for_the_hole's_images_already_included_eV": 2.5}}, {"line": "Cl 2p3/2", "atom": "Cl4", "which_is": "Cl in Cl2HHfO, bonded to Hf", "atoms_like_it_with_itself": 1, "bond_lengths_ang": {"Hf": [2.38]}, "height_over_the_clean_face's_outermost_heavy_atom_ang": 2.9, "binding_energy_eV": {"r²SCAN": 203.11, "HSE06": 203.12, "PBEsol": 203.15}, "shifts": [{"from": "free HfCl4's Cl bonded to Hf", "eV": {"r²SCAN": -3.02, "HSE06": -3.03, "PBEsol": -2.99}, "initial-state_part_in_r²SCAN_eV": -2.07, "final-state_part_in_r²SCAN_eV": -0.95}], "in_r²SCAN": {"bader_charge_without_and_with_the_hole_e": [-0.68, 0.09], "species'_gain_of_bader_electrons_with_the_hole": 0.23, "correction_for_the_hole's_images_already_included_eV": 2.83}}, {"line": "O 1s", "atom": "O5", "which_is": "surface O bonded to H and 2 Zr, and to Hf of the species", "atoms_like_it_with_itself": 1, "bond_lengths_ang": {"H": [0.97], "Zr": [2.3, 2.43], "species Hf": [2.24]}, "height_over_the_clean_face's_outermost_heavy_atom_ang": -0.2, "binding_energy_eV": {"r²SCAN": 536.78, "HSE06": 536.78, "PBEsol": 536.79}, "shifts": [{"from": "the substrate's own line", "eV": {"r²SCAN": 2.12, "HSE06": 2.15, "PBEsol": 1.96}, "initial-state_part_in_r²SCAN_eV": 1.07, "final-state_part_in_r²SCAN_eV": 1.05}], "in_r²SCAN": {"bader_charge_without_and_with_the_hole_e": [-1.32, -0.86], "correction_for_the_hole's_images_already_included_eV": 2.42}}, {"line": "Zr 3d5/2", "atom": "Zr6", "which_is": "surface Zr bonded to 6 O, and to Cl of the species", "atoms_like_it_with_itself": 1, "bond_lengths_ang": {"O": [2.02, 2.02, 2.08, 2.11, 2.31, 2.31], "species Cl": [2.86]}, "height_over_the_clean_face's_outermost_heavy_atom_ang": -1.6, "binding_energy_eV": {"r²SCAN": 185.94, "HSE06": 185.95, "PBEsol": 185.63}, "shifts": [{"from": "the substrate's own line", "eV": {"r²SCAN": -0.17, "HSE06": -0.18, "PBEsol": -0.15}, "initial-state_part_in_r²SCAN_eV": -0.25, "final-state_part_in_r²SCAN_eV": 0.08}], "in_r²SCAN": {"bader_charge_without_and_with_the_hole_e": [2.63, 2.69], "correction_for_the_hole's_images_already_included_eV": 2.27}}, {"line": "Zr 3d5/2", "atom": "Zr7", "which_is": "surface Zr bonded to 6 O, and to O of the species", "atoms_like_it_with_itself": 1, "bond_lengths_ang": {"O": [2.08, 2.09, 2.12, 2.15, 2.23, 2.43], "species O": [2.18]}, "height_over_the_clean_face's_outermost_heavy_atom_ang": -1.3, "binding_energy_eV": {"r²SCAN": 186.2, "HSE06": 186.24, "PBEsol": 185.86}, "shifts": [{"from": "the substrate's own line", "eV": {"r²SCAN": 0.09, "HSE06": 0.11, "PBEsol": 0.08}, "initial-state_part_in_r²SCAN_eV": -0.01, "final-state_part_in_r²SCAN_eV": 0.1}], "in_r²SCAN": {"bader_charge_without_and_with_the_hole_e": [2.66, 2.71], "correction_for_the_hole's_images_already_included_eV": 2.3}}, {"line": "O 1s", "atom": "O8", "which_is": "surface O bonded to 3 Zr, and to Hf of the species", "atoms_like_it_with_itself": 1, "bond_lengths_ang": {"Zr": [2.2, 2.23, 2.31], "species Hf": [2.15]}, "height_over_the_clean_face's_outermost_heavy_atom_ang": -1.2, "binding_energy_eV": {"r²SCAN": 534.48, "HSE06": 534.5, "PBEsol": 534.67}, "shifts": [{"from": "the substrate's own line", "eV": {"r²SCAN": -0.18, "HSE06": -0.13, "PBEsol": -0.16}, "initial-state_part_in_r²SCAN_eV": -0.24, "final-state_part_in_r²SCAN_eV": 0.06}], "in_r²SCAN": {"bader_charge_without_and_with_the_hole_e": [-1.34, -0.83], "correction_for_the_hole's_images_already_included_eV": 2.35}}], "agreement_of_the_functionals": {"shifts_whose_sign_they_agree_on": 8, "shifts_whose_sign_they_disagree_on": 0, "other_shifts_within_0.1_eV_of_zero_in_one_or_more": 1, "their_mean_span": "0.07 eV, or 4% of the shifts' mean size"}, "clean_face's_top_atoms'_binding_energies_in_r²SCAN_eV": ["O bonded to H and 2 Zr, 0.0 Å deep: 535.68", "O bonded to H and 2 Zr, 0.3 Å deep: 536.22", "Zr bonded to 7 O, 1.2 Å deep: 186.55", "O bonded to 3 Zr, 1.2 Å deep: 534.07", "Zr bonded to 6 O, 1.7 Å deep: 185.88", "O bonded to 4 Zr, 2.6 Å deep: 534.58", "Zr bonded to 7 O, 2.0 Å deep: 186.24", "O bonded to 3 Zr, 1.8 Å deep: 534.34", "O bonded to 3 Zr, 2.8 Å deep: 534.17"], "structure": {"about": "In Å, with z along the outward normal. The atoms with lines are numbered, and the rest of the species and the slab's nearest atoms follow.", "cell_ang": [[11.97, 0.0, 0.0], [-4.981, 11.115, 0.0], [0.0, 0.0, 23.0]], "atoms": ["Hf1 0.00 0.00 0.00", "Cl2 -1.21 2.17 0.37", "O3 -1.99 -0.85 -0.01", "Cl4 0.72 -1.08 2.00", "O5 0.03 -1.98 -1.05", "Zr6 -1.66 2.25 -2.45", "Zr7 -2.01 -1.25 -2.15", "O8 -0.44 0.32 -2.08", "H -2.68 -0.20 0.15", "H -0.16 -2.64 -0.37", "O 1.57 0.93 -0.56", "O -1.66 1.87 -4.44", "O -2.04 4.21 -2.22", "O -0.80 -2.00 -3.67", "O -2.92 0.68 -1.93", "O -3.60 -1.17 -3.51", "O 0.38 2.80 -2.55", "O -2.81 -3.20 -1.89", "H -4.08 -1.77 -0.21", "Zr 1.59 1.02 -2.55", "Zr 0.97 -2.96 -2.90", "O -3.79 2.71 -3.19", "O -4.62 -1.44 -0.95", "O 1.89 -0.96 -3.23", "O -0.31 -4.51 -2.45", "H 0.21 4.58 -0.51", "O 2.73 -2.95 -1.80", "H -3.50 6.53 -0.39", "O 1.07 0.95 -4.85", "Zr -4.90 -2.68 -2.60", "Zr -3.45 2.81 -5.28", "Zr -4.71 0.69 -2.88", "Zr -4.09 4.77 -2.57"]}, "run_times": ["the ground state of a slab in VASP, in PBEsol and then r²SCAN and then HSE06, with its answer to a field (130 atoms): 3,462 s on 16 vCPUs (AMD EPYC).", "a core hole of a slab in VASP, in PBEsol and then r²SCAN and then HSE06, 8 runs (130 atoms): 1,665 to 2,896 s each on 16 vCPUs (AMD EPYC, Intel Xeon)."]}